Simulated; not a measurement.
{"material": "amorphous Si₆₂Al₃₈ oxide", "family": "silicate glasses and oxynitrides", "design": {"base": "Si", "second": "Al", "second_percent": 38, "third": null, "third_percent": 0, "fourth": null, "fourth_percent": 0, "nitrogen": 0}, "nominal_atomic_percent": {"Al": 13.52, "O": 64.41, "Si": 22.06}, "method": "One cell of this glass, which learned potentials quenched from the melt and DFT then relaxed. One cell's values scatter about the glass's. Springs kept the hot anions from pairing. So fast a quench leaves more disorder than a real glass has, and the composition may really crystallise or unmix. VASP then calculated the cells in r²SCAN+rVV10 at one k-point, without spin. A cell counts as relaxed if no force is over 0.15 eV/Å. A learned potential proposes how the ions follow a strain or a field, and directions in which it slides are pinned. That can leave one cell's modulus a fifth too high. The moduli are Voigt's averages, an upper bound. Neighbours are counted within 1.32 times the cation's usual distance to its three nearest anions, and their means are over the cations. The mean bond length averages each kind of bond's median. The formation energy is from the elements' crystals and molecules, whose runs had their own cutoff and k-meshes, with no correction. The electrons' responses are plain r²SCAN's. The spectrum is of independent electrons on a finer mesh, with the empty bands raised by HSE06's shift. Tauc's line is fitted where α is 30,000 to 200,000 per cm, and no gap is given where it ends well below the cells' lowest transitions. The index is at 633 nm, from ε∞ in a finite field, with that spectrum's dispersion.", "check_against_measurements": {"summary": "Against measurements on dense films and bulk glasses of oxides and oxynitrides, this method's mean error, and its root-mean-square error in a change, were: density 1% low and 5% (45 cases); Young's modulus 18% low and 21% (29 cases); index 1% high and 3% (34 cases); dielectric constant κ 3% low and 37% (76 cases); Tauc gap 13% low and 23% (31 cases, and 1 with no value). Over amorphous materials of all sorts, they were 1% high and 2% for 50 bond lengths, and 1% high and 13% for 53 coordination numbers. No formation energy or thermal conductivity was compared.", "properties": {"density": {"bar": "met", "least_change_taken_as_resolved": "12%"}, "Young's modulus": {"bar": "missed, with an error in a change of 21% (23% among films), against a bar of 11% and 64% for predicting no change", "least_change_taken_as_resolved": "26%"}, "refractive index": {"bar": "missed, with an error in a change of 4.1% among films, against a bar of 3.5% and 19% for predicting no change", "least_change_taken_as_resolved": "7%"}, "dielectric constant κ": {"bar": "missed, with an error in a change of 37% (45% among films), against a bar of 15% and 90% for predicting no change", "least_change_taken_as_resolved": "57%"}, "Tauc gap": {"bar": "missed, with an error in a change of 23%, against a bar of 9% and 39% for predicting no change", "least_change_taken_as_resolved": "26%"}, "mean bond length": {"bar": "missed, with an error in a change of 2.7% among films, against a bar of 2% and 22% for predicting no change", "least_change_taken_as_resolved": "4%"}, "mean coordination number": {"bar": "missed, with an error in a change of 13% (15% among films), against a bar of 10% and 69% for predicting no change", "least_change_taken_as_resolved": "17%"}}}, "atoms_in_the_cell": {"Al": 14, "O": 67, "Si": 23}, "density_g_per_cm3": 2.241, "youngs_modulus_gpa": 68.135, "mean_coordination": 4.027, "mean_bond_length_angstrom": 1.671, "formation_energy_ev_per_atom": -3.007, "bulk_modulus_gpa": 46.331, "shear_modulus_gpa": 27.148, "failures": [], "structure_from_the_learned_potential": {"cubic_cell_side_angstrom": 11.591, "positions_angstrom": {"Al": [[6.975, 0.335, 3.154], [4.793, 2.036, 7.924], [0.188, 11.076, 8.834], [7.331, 5.003, 7.411], [3.483, 7.203, 3.904], [3.052, 6.789, 7.144], [4.493, 11.582, 5.631], [6.918, 0.775, 5.824], [0.034, 1.484, 3.12], [1.741, 1.393, 7.985], [0.419, 11.175, 5.613], [11.562, 2.659, 5.963], [2.679, 0.995, 10.384], [4.88, 9.758, 2.498]], "O": [[6.426, 9.972, 11.401], [1.466, 10.075, 4.823], [2.687, 2.198, 0.008], [1.388, 10.04, 0.556], [8.282, 1.433, 8.792], [10.272, 2.977, 9.685], [10.227, 4.199, 0.433], [5.903, 11.515, 4.582], [2.544, 5.292, 6.44], [2.58, 6.658, 2.555], [5.721, 11.397, 1.883], [10.866, 8.446, 0.417], [4.962, 6.492, 4.31], [2.271, 6.861, 8.709], [1.537, 2.79, 6.907], [8.322, 0.17, 4.382], [6.65, 5.754, 8.751], [9.671, 1.682, 0.351], [8.382, 9.142, 4.712], [10.88, 2.966, 2.819], [10.427, 10.512, 5.668], [3.361, 0.894, 4.683], [5.932, 2.595, 9.091], [6.95, 2.473, 5.584], [8.571, 3.912, 7.813], [10.408, 10.882, 11.58], [8.803, 8.639, 2.103], [4.537, 6.607, 10.081], [3.721, 10.181, 6.213], [2.66, 3.399, 4.652], [6.422, 9.185, 2.969], [8.083, 11.211, 6.73], [3.963, 2.558, 2.462], [0.297, 9.686, 9.806], [3.433, 11.174, 10.917], [3.896, 9.373, 1.186], [10.665, 0.243, 2.402], [3.332, 1.464, 8.744], [6.369, 8.292, 9.273], [10.133, 11.24, 8.422], [1.018, 11.532, 7.259], [4.727, 7.118, 7.491], [2.379, 6.305, 11.428], [9.276, 6.467, 0.739], [7.002, 5.679, 5.922], [4.168, 3.236, 6.868], [3.752, 9.076, 3.778], [7.972, 3.212, 10.749], [10.45, 2.135, 7.194], [2.706, 7.754, 5.551], [7.498, 6.874, 3.663], [5.457, 0.721, 6.946], [1.76, 1.831, 2.63], [6.416, 4.421, 3.745], [11.209, 4.114, 5.148], [1.062, 0.885, 9.567], [2.919, 8.671, 10.452], [8.828, 3.576, 4.347], [7.728, 10.467, 9.261], [8.138, 11.462, 1.423], [10.077, 5.38, 2.953], [6.652, 0.953, 11.057], [0.252, 1.232, 4.882], [8.463, 8.514, 10.959], [7.089, 2.039, 2.956], [2.175, 4.287, 1.501], [0.303, 6.053, 1.291]], "Si": [[8.599, 11.381, 8.318], [10.268, 4.043, 3.833], [7.301, 3.123, 4.119], [8.921, 10.548, 5.264], [9.487, 2.731, 8.296], [2.975, 7.088, 10.139], [10.402, 5.506, 1.375], [6.691, 11.355, 0.56], [1.905, 5.888, 1.318], [3.051, 2.127, 3.753], [9.765, 0.265, 1.09], [7.768, 8.42, 3.352], [5.549, 6.924, 8.856], [9.32, 8.062, 0.67], [2.845, 9.361, 5.161], [2.811, 3.772, 6.235], [9.562, 3.067, 11.159], [2.933, 9.802, 11.588], [11.584, 9.74, 11.379], [7.237, 9.223, 10.205], [7.099, 2.087, 10.008], [6.435, 5.891, 4.431], [2.674, 2.792, 1.453]]}}, "structure_relaxed_by_dft": {"cubic_cell_side_angstrom": 11.58, "positions_angstrom": {"Al": [[6.965, 0.323, 3.144], [4.795, 2.035, 7.909], [0.19, 11.062, 8.826], [7.312, 4.979, 7.391], [3.485, 7.206, 3.902], [3.033, 6.789, 7.133], [4.498, 11.563, 5.635], [6.918, 0.777, 5.808], [0.04, 1.485, 3.111], [1.748, 1.384, 7.976], [0.424, 11.17, 5.601], [11.551, 2.654, 5.955], [2.689, 0.998, 10.368], [4.882, 9.768, 2.505]], "O": [[6.403, 9.958, 11.392], [1.469, 10.066, 4.811], [2.695, 2.202, 0.001], [1.391, 10.052, 0.555], [8.263, 1.43, 8.785], [10.26, 2.952, 9.676], [10.213, 4.191, 0.434], [5.893, 11.499, 4.574], [2.532, 5.283, 6.446], [2.579, 6.665, 2.556], [5.691, 11.401, 1.878], [10.872, 8.432, 0.422], [4.95, 6.474, 4.314], [2.246, 6.892, 8.694], [1.538, 2.774, 6.893], [8.306, 0.174, 4.383], [6.616, 5.719, 8.728], [9.649, 1.671, 0.351], [8.379, 9.136, 4.716], [10.902, 2.98, 2.807], [10.425, 10.51, 5.662], [3.359, 0.881, 4.681], [5.921, 2.6, 9.081], [6.926, 2.478, 5.569], [8.546, 3.891, 7.802], [10.393, 10.865, 11.578], [8.809, 8.64, 2.103], [4.504, 6.581, 10.062], [3.717, 10.168, 6.226], [2.656, 3.393, 4.639], [6.44, 9.225, 2.96], [8.085, 11.206, 6.726], [3.976, 2.545, 2.464], [0.301, 9.667, 9.794], [3.453, 11.178, 10.921], [3.889, 9.369, 1.207], [10.645, 0.247, 2.412], [3.337, 1.461, 8.73], [6.359, 8.258, 9.284], [10.122, 11.242, 8.44], [1.013, 11.519, 7.249], [4.706, 7.118, 7.484], [2.344, 6.322, 11.418], [9.264, 6.464, 0.734], [7.009, 5.671, 5.904], [4.165, 3.222, 6.843], [3.771, 9.076, 3.79], [7.961, 3.217, 10.74], [10.438, 2.122, 7.178], [2.708, 7.746, 5.543], [7.474, 6.885, 3.642], [5.466, 0.72, 6.939], [1.765, 1.828, 2.62], [6.436, 4.425, 3.712], [11.208, 4.113, 5.143], [1.071, 0.874, 9.559], [2.934, 8.678, 10.449], [8.835, 3.529, 4.343], [7.71, 10.448, 9.247], [8.116, 11.442, 1.429], [10.029, 5.373, 2.956], [6.654, 0.949, 11.043], [0.263, 1.233, 4.871], [8.463, 8.526, 10.954], [7.079, 2.027, 2.942], [2.204, 4.292, 1.503], [0.297, 6.027, 1.323]], "Si": [[8.588, 11.37, 8.32], [10.262, 4.036, 3.831], [7.297, 3.114, 4.101], [8.916, 10.545, 5.267], [9.475, 2.718, 8.284], [2.953, 7.096, 10.129], [10.377, 5.494, 1.382], [6.666, 11.343, 0.559], [1.9, 5.887, 1.323], [3.054, 2.116, 3.748], [9.742, 0.258, 1.098], [7.769, 8.428, 3.349], [5.53, 6.903, 8.847], [9.321, 8.058, 0.67], [2.848, 9.356, 5.163], [2.803, 3.762, 6.224], [9.55, 3.058, 11.149], [2.942, 9.807, 0.007], [11.577, 9.731, 11.369], [7.221, 9.21, 10.2], [7.087, 2.094, 10.0], [6.433, 5.887, 4.415], [2.691, 2.792, 1.45]]}}, "run_times": ["melt and quench on the learned potential PET-MAD-S 1.6, 2 runs (101 atoms): 3,307 to 3,477 s each on 4 vCPUs (Intel Xeon).", "r²SCAN+rVV10 relaxation in VASP, 6 runs (101 to 104 atoms): 193 to 705 s each on 16 vCPUs (AMD EPYC).", "r²SCAN response to a field in VASP, 4 runs (101 to 104 atoms): 672 to 1,822 s each on 16 vCPUs (AMD EPYC, Intel Xeon).", "r²SCAN response to a field in VASP (again, by damped steps, as the Born charges had missed their sum rule), 3 runs (101 to 104 atoms): 1,246 to 2,626 s each on 16 vCPUs (AMD EPYC, Intel Xeon).", "r²SCAN+rVV10 force constants in VASP, 4 runs (101 to 104 atoms): 459 to 952 s each on 16 vCPUs (AMD EPYC).", "r²SCAN+rVV10 elastic constants in VASP, 6 runs (101 to 104 atoms): 688 to 1,533 s each on 16 vCPUs (AMD EPYC).", "HSE06 levels in VASP, 4 runs (101 to 104 atoms): 104 to 144 s each on 16 vCPUs (AMD EPYC, Intel Xeon).", "r²SCAN optical spectrum in VASP, 4 runs (101 to 104 atoms): 333 to 836 s each on 16 vCPUs (AMD EPYC, Intel Xeon).", "melt and quench on the learned potential PET-MAD-S 1.6 (with VASP's single points, to correct its pressure), 4 runs (104 atoms): 5,694 to 7,646 s each on 4 vCPUs (AMD EPYC)."]}